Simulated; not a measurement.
{"formula": "C22H24Cl2Cu2F2N4O12", "space_group": "P-1", "property": "electric field gradients and quadrupole couplings", "method": {"name": "r²SCAN+rVV10", "program": "dft", "known_error": "In our tests on 74 crystals, none a known magnet or with a U, 83 quadrupole couplings lay typically 10% from the measured ones, but small ones can be far off, and in four salts with nearly degenerate d orbitals Fe's Mössbauer splittings were mostly 1.6 to 3 times too large."}, "notes": ["The gradients are for atoms at rest. Vzz is the tensor's principal value of largest size. A coupling is the size of eQVzz/h, for the isotope's tabulated quadrupole moment Q (Stone, IAEA, INDC(NDS)-0833, 2021). A site's number counts its element's sites in the structure's order.", "The gradients are those of the magnetic state, whose order, uneven filling of the orbitals or slight distortion can give a site a gradient or an asymmetry that the structure's symmetry forbids. Where it makes a site's atoms differ, the largest is given. An NQR line leaves out the hyperfine field of that order, which would split it.", "Our tests had no ²H, and no ¹⁴N in a molecule. Where water or a CH₃, NH₃ or NH₄ group turns, a measured coupling is an average, and can be far smaller.", "The remaining notes are on the crystal's structure and ground state.", "Without a U, the gap in r²SCAN+rVV10 of a compound with moments on an open d shell can be several times too narrow.", "r²SCAN+rVV10 can choose the wrong magnetic order, or give one to a crystal that really has none."], "caution": "Some of these results are doubtful; see the notes after them.", "values": {"sites": {"N1": {"Vzz_1e21_V_per_m2": -4.97, "asymmetry": 0.38, "isotope": "14N", "quadrupole_coupling_size_MHz": 2.46, "highest_NQR_line_MHz": 2.08}, "N2": {"Vzz_1e21_V_per_m2": -5.03, "asymmetry": 0.33, "isotope": "14N", "quadrupole_coupling_size_MHz": 2.49, "highest_NQR_line_MHz": 2.07}, "H1": {"Vzz_1e21_V_per_m2": 2.73, "asymmetry": 0.09, "isotope": "2H", "quadrupole_coupling_size_MHz": 0.189, "highest_NQR_line_MHz": 0.146}, "H2": {"Vzz_1e21_V_per_m2": 2.66, "asymmetry": 0.08, "isotope": "2H", "quadrupole_coupling_size_MHz": 0.184, "highest_NQR_line_MHz": 0.142}, "H3": {"Vzz_1e21_V_per_m2": 2.68, "asymmetry": 0.07, "isotope": "2H", "quadrupole_coupling_size_MHz": 0.185, "highest_NQR_line_MHz": 0.142}, "H4": {"Vzz_1e21_V_per_m2": 2.7, "asymmetry": 0.04, "isotope": "2H", "quadrupole_coupling_size_MHz": 0.186, "highest_NQR_line_MHz": 0.142}, "H5": {"Vzz_1e21_V_per_m2": 2.63, "asymmetry": 0.06, "isotope": "2H", "quadrupole_coupling_size_MHz": 0.182, "highest_NQR_line_MHz": 0.139}, "H6": {"Vzz_1e21_V_per_m2": 2.73, "asymmetry": 0.08, "isotope": "2H", "quadrupole_coupling_size_MHz": 0.189, "highest_NQR_line_MHz": 0.145}, "H7": {"Vzz_1e21_V_per_m2": 3.64, "asymmetry": 0.15, "isotope": "2H", "quadrupole_coupling_size_MHz": 0.252, "highest_NQR_line_MHz": 0.198}, "H8": {"Vzz_1e21_V_per_m2": 2.6, "asymmetry": 0.06, "isotope": "2H", "quadrupole_coupling_size_MHz": 0.18, "highest_NQR_line_MHz": 0.138}, "H9": {"Vzz_1e21_V_per_m2": 2.56, "asymmetry": 0.08, "isotope": "2H", "quadrupole_coupling_size_MHz": 0.177, "highest_NQR_line_MHz": 0.136}, "H10": {"Vzz_1e21_V_per_m2": 2.65, "asymmetry": 0.08, "isotope": "2H", "quadrupole_coupling_size_MHz": 0.183, "highest_NQR_line_MHz": 0.141}, "H11": {"Vzz_1e21_V_per_m2": 2.58, "asymmetry": 0.07, "isotope": "2H", "quadrupole_coupling_size_MHz": 0.178, "highest_NQR_line_MHz": 0.137}, "H12": {"Vzz_1e21_V_per_m2": 2.73, "asymmetry": 0.07, "isotope": "2H", "quadrupole_coupling_size_MHz": 0.189, "highest_NQR_line_MHz": 0.145}, "Cu": {"Vzz_1e21_V_per_m2": -5.0, "asymmetry": 0.81, "Vzz_axis": "at 85° to its shortest bond (to N)", "isotope": "63Cu", "quadrupole_coupling_size_MHz": 26.6, "highest_NQR_line_MHz": 14.7}, "C1": {"Vzz_1e21_V_per_m2": 3.03, "asymmetry": 0.4}, "C2": {"Vzz_1e21_V_per_m2": 4.2, "asymmetry": 0.02}, "C3": {"Vzz_1e21_V_per_m2": 3.12, "asymmetry": 0.47}, "C4": {"Vzz_1e21_V_per_m2": 3.8, "asymmetry": 0.33}, "C5": {"Vzz_1e21_V_per_m2": -2.9, "asymmetry": 0.4}, "C6": {"Vzz_1e21_V_per_m2": 3.87, "asymmetry": 0.39}, "C7": {"Vzz_1e21_V_per_m2": 1.2, "asymmetry": 0.85}, "C8": {"Vzz_1e21_V_per_m2": 4.34, "asymmetry": 0.82}, "C9": {"Vzz_1e21_V_per_m2": 1.24, "asymmetry": 0.86}, "C10": {"Vzz_1e21_V_per_m2": 3.29, "asymmetry": 0.21}, "C11": {"Vzz_1e21_V_per_m2": 3.07, "asymmetry": 0.12}, "O1": {"Vzz_1e21_V_per_m2": 11.7, "asymmetry": 0.13, "isotope": "17O", "quadrupole_coupling_size_MHz": 7.26, "highest_NQR_line_MHz": 2.17}, "O2": {"Vzz_1e21_V_per_m2": -16.3, "asymmetry": 0.88, "isotope": "17O", "quadrupole_coupling_size_MHz": 10.1, "highest_NQR_line_MHz": 2.73}, "O3": {"Vzz_1e21_V_per_m2": 19.8, "asymmetry": 0.07, "isotope": "17O", "quadrupole_coupling_size_MHz": 12.3, "highest_NQR_line_MHz": 3.67}, "O4": {"Vzz_1e21_V_per_m2": 19.6, "asymmetry": 0.02, "isotope": "17O", "quadrupole_coupling_size_MHz": 12.1, "highest_NQR_line_MHz": 3.64}, "O5": {"Vzz_1e21_V_per_m2": 19.5, "asymmetry": 0.0, "isotope": "17O", "quadrupole_coupling_size_MHz": 12.1, "highest_NQR_line_MHz": 3.62}, "O6": {"Vzz_1e21_V_per_m2": 19.5, "asymmetry": 0.03, "isotope": "17O", "quadrupole_coupling_size_MHz": 12.1, "highest_NQR_line_MHz": 3.62}, "Cl": {"Vzz_1e21_V_per_m2": 0.49, "asymmetry": 0.1, "isotope": "35Cl", "quadrupole_coupling_size_MHz": 0.975, "highest_NQR_line_MHz": 0.488}, "F": {"Vzz_1e21_V_per_m2": 27.7, "asymmetry": 0.12}}}, "structure": {"cell": {"a": 7.707, "b": 8.056, "c": 10.515, "alpha": 100.87, "beta": 96.95, "gamma": 96.69}, "sites": [["N", "2i", 0.0971, 0.3075, 0.2283], ["N", "2i", 0.1976, 0.8992, 0.7669], ["H", "2i", 0.0228, 0.6951, 0.1675], ["H", "2i", 0.0686, 0.2014, 0.696], ["H", "2i", 0.0687, 0.4488, 0.4139], ["H", "2i", 0.0913, 0.5385, 0.7194], ["H", "2i", 0.0646, 0.8338, 0.5778], ["H", "2i", 0.1374, 0.7208, 0.3292], ["H", "2i", 0.1994, 0.9991, 0.3363], ["H", "2i", 0.2486, 0.7232, 0.6024], ["H", "2i", 0.316, 0.4901, 0.2909], ["H", "2i", 0.3388, 0.8208, 0.1432], ["H", "2i", 0.4449, 0.9777, 0.7277], ["H", "2i", 0.4157, 0.5025, 0.7851], ["Cu", "2i", 0.0168, 0.9038, 0.8712], ["C", "2i", 0.0128, 0.6236, 0.6759], ["C", "2i", 0.0538, 0.7793, 0.264], ["C", "2i", 0.1377, 0.7706, 0.6462], ["C", "2i", 0.2532, 0.3757, 0.2196], ["C", "2i", 0.2932, 0.1792, 0.0082], ["C", "2i", 0.348, 0.9954, 0.7947], ["C", "2i", 0.3586, 0.3131, 0.1192], ["C", "2i", 0.3649, 0.6555, 0.9635], ["C", "2i", 0.4023, 0.1306, 0.9114], ["C", "2i", 0.4248, 0.784, 0.0715], ["C", "2i", 0.4679, 0.6048, 0.8687], ["O", "2i", 0.1311, 0.102, 0.9952], ["O", "2i", 0.1471, 0.9369, 0.2487], ["O", "2i", 0.2547, 0.0834, 0.5146], ["O", "2i", 0.2962, 0.3862, 0.5648], ["O", "2i", 0.4487, 0.2377, 0.4067], ["O", "2i", 0.4737, 0.7628, 0.3681], ["Cl", "2i", 0.3828, 0.2373, 0.5297], ["F", "2i", 0.1976, 0.5738, 0.9511]], "relaxed_in": "r²SCAN+rVV10", "starting_structure": "a measured one from the Crystallography Open Database"}, "ground_state": {"method": "r²SCAN+rVV10", "program": "dft", "energy_above_hull_meV_per_atom": 488, "magnetic_order": "antiferromagnetic"}, "notes_on_the_results": {"notes": ["By Löwdin's projections, Cu's d orbitals hold 9.32 electrons, and dxy + dx²−y² − (dxz + dyz)/2 − dz² is −0.50, with z along the axis of Vzz. These counts move charge from anions to cations, so they compare only between sites with like neighbours, and to about 0.03 electron. A positive imbalance makes Vzz more positive, but uneven p orbitals, which aren't counted, often outweigh it.", "Where the asymmetry is near 1, Vzz's sign and axis say little.", "The remaining notes are on the crystal's structure and ground state.", "Its volume ends 7% smaller than in the measured structure from which it began. The calculation leaves out thermal and zero-point expansion."]}, "run_times": {"this_property": ["r²SCAN+rVV10 single point with electric field gradients (68 atoms, 72 k-points, spin-polarised): 4.7 min on 16 vCPUs (Intel Xeon).", "r²SCAN+rVV10 single point (68 atoms, 72 k-points, spin-polarised): 7.1 min on 16 vCPUs (Intel Xeon).", "Together these used 3.2 vCPU-hours."]}}